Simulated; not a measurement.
{"formula": "Cd(NH3)2Br2", "space_group": "C2/m", "property": "relaxed structure and formation energy", "method": {"name": "r²SCAN+rVV10", "program": "dft", "known_error": "On molecular and organic crystals with hydrogen in our tests, none with a Hubbard U, it put 14 formation energies 0.1 eV per atom below their measured enthalpies, and made volumes 5% too small, on average. Its competing phases and elements may have used any of our builds. Put on one zero, their energies agreed within 0.13 meV per atom in nine of ten, but about one magnetic run in fifty ended in another state."}, "notes": ["A learned potential took the relaxation's first steps, and DFT finished it. No distortion of lower symmetry was looked for, except any that an order of spins or orbitals brings, so the crystal may be unstable against one.", "The hull is built from a list of measured and predicted phases of these elements, in the same method. Most of those were relaxed by a learned potential and then loosely by DFT, which in a few left the potential's cell as it was.", "The formation energy leaves out zero-point energy, which matters with so much hydrogen, and in our tests those of compounds rich in N–H bonds lay 0.06 to 0.19 eV per atom below their measured enthalpies.", "A label such as H1 counts that element's sites, in the structure's order.", "The formation energy is relative to hcp Cd, N₂ molecules, H₂ molecules and solid Br₂.", "Our list of phases has no other structure of this formula, so none was compared.", "The gap in r²SCAN+rVV10 is typically 20 to 30% too narrow, by our tests."], "values": {"formation_energy_eV_per_atom": -0.63, "energy_above_hull_meV_per_atom": 0, "cohesive_energy_eV_per_atom": 3.17, "band_gap_eV": 3.79, "gap_is_direct": true, "least_direct_gap_eV": 3.79, "density_g_per_cm3": 3.48, "volume_Å3_per_atom": 13.27, "magnetic_order": "none", "dimensions_of_bonding": 1, "is_polar": false, "nearest_neighbours_Å": {"N–H": 1.02, "Cd–N": 2.26, "H–Br": 2.62}, "neighbours": {"Cd": "2 N at 2.26 Å (180° apart) and 4 Br at 2.85 Å [CdN₂Br₄ octahedron]", "N": "3 H at 1.02 Å and 1 Cd at 2.26 Å", "H1": "1 N at 1.02 Å, facing 2 Br at 2.95 Å (N–H···Br 125°)", "H2": "1 N at 1.02 Å, facing 1 Br at 2.62 Å (N–H···Br 158°)", "Br": "2 H at 2.62 Å (bonded to other atoms) and 2 Cd at 2.85 Å (Cd–Br–Cd 92°)"}, "lowest_mixture_of_other_formulas": [{"formula": "NH4Br", "space_group": "P-43m", "share_of_atoms": 0.818, "formation_energy_eV_per_atom": -0.6, "structure_is_from": "the Materials Project"}, {"formula": "CdBr2", "space_group": "P6_3mc", "share_of_atoms": 0.068, "formation_energy_eV_per_atom": -1.048, "structure_is_from": "the Materials Project"}, {"formula": "Cd", "share_of_atoms": 0.068}, {"formula": "N2", "space_group": "P4_2/mnm", "share_of_atoms": 0.045, "formation_energy_eV_per_atom": -0.047, "structure_is_from": "the Materials Project"}], "energy_above_that_mixture_meV_per_atom": -66}, "measured": ["Measured on CdBr2(NH3)2 (phase not stated): formation enthalpy -131.5 kcal/mol (298 K).", "Measured on CdBr2(NH3)2 (phase not stated): formation enthalpy -131.5 kcal/mol, or -0.5184 eV/atom (298 K)."], "structure": {"cell": {"a": 8.46, "b": 8.387, "c": 4.115, "beta": 90.21}, "sites": [["Cd", "2a", 0, 0, 0], ["N", "4i", 0.2668, 0, 0.0085], ["H", "4i", 0.3157, 0, 0.7832], ["H", "8j", 0.1894, 0.4026, 0.8729], ["Br", "4h", 0, 0.2359, 0.5]], "relaxed_in": "r²SCAN+rVV10", "before_relaxation": {"source": "a guess, made by putting other elements into another crystal's structure, and relaxing or resizing it with learned potentials", "space_group": "C2/m", "cell": {"a": 8.776, "b": 8.606, "c": 4.167, "beta": 92.31}, "sites": [["Cd", "2a", 0, 0, 0], ["N", "4i", 0.2592, 0, 0.0276], ["H", "4i", 0.306, 0, 0.8091], ["H", "8j", 0.1987, 0.4053, 0.8524], ["Br", "4h", 0, 0.231, 0.5]]}}, "notes_on_the_results": {"notes": ["Through its 2 N and 4 Br, Cd shares edges with 2 Cd.", "The strongest bonds, judged by their lengths, form chains, and the shortest contact between those is H–Br at 2.62 Å. Between atoms other than H it is N–Br at 3.59 Å.", "No moments survive from a start with parallel spins.", "The band gap is direct, at Γ."]}, "run_times": {"relaxation_and_ground_state": ["The learned potential PET-MAD, first guess at the structure, which DFT may not use (11 atoms): 18 s on 4 vCPUs (Intel Xeon).", "r²SCAN+rVV10 single point (11 atoms, 64 k-points, spin-polarised): 11 s on 4 vCPUs (AMD EPYC).", "r²SCAN+rVV10 relaxation, 2 runs (11 atoms): 8 s (250 k-points, 2 steps) and 10 s (64 k-points, 10 steps) on 16 vCPUs (AMD EPYC).", "r²SCAN+rVV10 single point with band energies (11 atoms, 64 k-points, bands at 136 k-points): 6 s on 16 vCPUs (AMD EPYC).", "r²SCAN+rVV10 single point with band energies (11 atoms, 64 k-points, bands at 10 k-points): 7 s on 4 vCPUs (AMD EPYC).", "Together these used 8.8 vCPU-minutes."]}}